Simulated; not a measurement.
{"formula": "GeS2", "space_group": "I4_1/acd", "property": "phonon spectrum", "method": {"name": "harmonic phonons by finite displacements in r²SCAN+rVV10", "program": "The DFT code for the forces and phonopy 4.13 for the interpolation, with our own scripts for the force constants and sums", "known_error": "In our tests of r²SCAN on insulators without moments, the highest optical frequency at Γ, without any longitudinal shift, was typically 1.3% from the measured one (91 crystals) and the entropy at 298 K 1.2% (62), with nine in ten within about 6 and 4%, but one soft polar mode was 30% too low."}, "notes": ["The force constants are from frozen waves at 3 distinct wavevectors, on a superlattice that is at least 15 Å across.", "The LO–TO splitting is from Born charges and ε∞ found by perturbation theory with r²SCAN.", "The sums over the modes are given whether or not the crystal survives to each temperature, and leave out anharmonicity and thermal expansion.", "An instability between the calculated wavevectors could be missed, as could a weak one to a uniform strain.", "The Debye temperature is that of a Debye spectrum with the same mean frequency, and can lie far from the usual one, which rests on the sound waves.", "The dispersion's lines are in the reciprocal axes of the conventional cell, and run from Γ up to the wave that doubles the primitive cell. A point with * is interpolated, which is least sure for the lowest branches, and can make a real mode imaginary. At ζ = 0 the longitudinal modes have their shift for that direction. Only the lowest and the highest modes are listed, and … stands for the rest.", "Wavevectors q are in the reciprocal axes of the conventional cell.", "The remaining notes are on the crystal's structure and ground state.", "The gap in r²SCAN+rVV10 is typically 20 to 30% too narrow, by our tests."], "values": {"has_imaginary_modes": false, "highest_frequency_cm-1": 435, "optical_frequencies_at_gamma_cm-1": [37, 37, 43, 56, 56, 60, 60, 73, 73, 74, 74, 76, 76, 80, 81, 81, 81, 85, 85, 85, 89, 100, 100, 103, 103, 105, 105, 107, 107, 108, 110, 111, 111, 115, 115, 115, 118, 118, 118, 118, 120, 125, 127, 128, 128, 129, 130, 130, 134, 136, 140, 140, 141, 141, 144, 160, 160, 161, 161, 165, 170, 183, 183, 183, 188, 188, 188, 189, 190, 191, 194, 195, 195, 200, 200, 211, 212, 340, 342, 344, 344, 344, 344, 350, 352, 355, 358, 358, 358, 359, 360, 360, 360, 364, 364, 365, 365, 368, 368, 370, 371, 371, 373, 373, 374, 374, 374, 375, 375, 376, 376, 378, 378, 380, 385, 390, 390, 390, 390, 398, 399, 404, 406, 409, 411, 411, 411, 412, 416, 416, 417, 423, 424, 424, 425, 425, 428, 429, 431, 434, 434], "frequencies_at_zone_boundary_cm-1": {"q = (1/2, 1/2, 0)": [28, 28, 45, 45, 48, 48, 54, 54, 56, 56, 66, 66, 70, 70, 70, 70, 73, 73, 83, 83, 85, 85, 85, 85, 100, 100, 102, 102, 107, 107, 108, 108, 111, 111, 112, 112, 112, 112, 113, 113, 118, 118, 122, 122, 126, 126, 130, 130, 130, 130, 133, 133, 136, 136, 140, 140, 150, 150, 150, 150, 165, 165, 167, 167, 184, 184, 186, 186, 188, 188, 192, 192, 194, 194, 195, 195, 204, 204, 206, 206, 344, 344, 346, 346, 351, 351, 352, 352, 353, 353, 354, 354, 354, 354, 356, 356, 365, 365, 367, 367, 367, 367, 369, 369, 372, 372, 373, 373, 375, 375, 376, 376, 380, 380, 382, 382, 385, 385, 386, 386, 398, 398, 404, 404, 405, 405, 409, 409, 413, 413, 416, 416, 416, 416, 423, 423, 425, 425, 429, 429, 430, 430, 432, 432], "q = (0, 0, 1)": [37, 37, 43, 43, 53, 53, 57, 57, 61, 61, 62, 62, 65, 65, 69, 69, 77, 77, 81, 81, 85, 85, 85, 85, 95, 95, 102, 102, 107, 107, 109, 109, 111, 111, 113, 113, 114, 114, 118, 118, 119, 119, 121, 121, 122, 122, 125, 125, 127, 127, 132, 132, 135, 135, 144, 144, 153, 153, 156, 156, 156, 156, 162, 162, 188, 188, 189, 189, 190, 190, 191, 191, 192, 192, 199, 199, 202, 202, 204, 204, 346, 346, 348, 348, 348, 348, 349, 349, 353, 353, 354, 354, 354, 354, 356, 356, 365, 365, 368, 368, 368, 368, 370, 370, 370, 370, 372, 372, 378, 378, 380, 380, 380, 380, 383, 383, 384, 384, 385, 385, 393, 393, 399, 399, 404, 404, 414, 414, 417, 417, 419, 419, 421, 421, 423, 423, 423, 423, 424, 424, 429, 429, 435, 435]}, "dispersion_cm-1": {"(ζ, 0, 0)": {"ζ = 0": [0, 0, 0, 37, 37, 43, 56, 56, 60, 60, 73, 73, 74, 74, 76, 76, 80, 81, 81, 81, 85, 85, 85, "…", 428, 429, 431, 433, 434, 434], "ζ = 1/2*": [27, 35, 36, 38, 45, 46, 57, 57, 58, 60, 61, 63, 68, 71, 74, "…", 429, 429, 431, 433, 434], "ζ = 1": [37, 37, 43, 43, 53, 53, 57, 57, 61, 61, 62, 62, 65, 65, 69, 69, 77, 77, 81, 81, 85, 85, 85, 85, 95, 95, 102, 102, 107, 107, 109, 109, "…", 423, 423, 423, 423, 424, 424, 429, 429, 434, 434]}, "(ζ, ζ, 0)": {"ζ = 0": [0, 0, 0, 37, 37, 43, 56, 56, 60, 60, 73, 73, 74, 74, 76, 76, 80, 81, 81, 81, 85, 85, 85, "…", 428, 429, 431, 433, 434, 434], "ζ = 1/4*": [26, 26, 29, 32, 36, 47, 53, 57, 62, 64, 64, 68, 69, 74, 74, 75, "…", 429, 429, 432, 433, 433], "ζ = 1/2": [28, 28, 45, 45, 48, 48, 54, 54, 56, 56, 66, 66, 70, 70, 70, 70, 73, 73, 83, 83, 85, 85, 85, 85, 100, 100, 102, 102, 107, 107, "…", 423, 423, 425, 425, 429, 429, 430, 430, 432, 432]}, "(0, 0, ζ)": {"ζ = 0": [0, 0, 0, 37, 37, 43, 56, 56, 60, 60, 73, 73, 74, 74, 76, 76, 80, 81, 81, 81, 85, 85, 85, 89, "…", 427, 428, 429, 431, 434, 434], "ζ = 1/2*": [24, 24, 30, 41, 41, 50, 54, 54, 59, 59, 71, 72, 72, 74, 74, 74, 79, 79, 80, 80, 82, 82, 82, 88, "…", 426, 428, 428, 429, 434, 434], "ζ = 1": [37, 37, 43, 43, 53, 53, 57, 57, 61, 61, 62, 62, 65, 65, 69, 69, 77, 77, 81, 81, 85, 85, 85, 85, 95, 95, 102, 102, 107, 107, 109, 109, "…", 423, 423, 423, 423, 424, 424, 429, 429, 434, 434]}}, "density_of_states": {"bin_width_cm-1": 25, "percent_of_modes": [0, 4, 7, 7, 13, 9, 4, 9, 3, 0, 0, 0, 0, 4, 16, 10, 10, 5]}, "mean_frequency_cm-1": 238, "mean_frequency_by_element_cm-1": {"Ge": 209, "S": 253}, "debye_temperature_of_the_mean_frequency_K": 457, "widest_gap_cm-1": 128, "branch_groups": [{"branches": 24, "range_cm-1": [0, 89], "kinetic_energy_percent": {"S": 55, "Ge": 45}}, {"branches": 40, "range_cm-1": [95, 170], "kinetic_energy_percent": {"S": 62, "Ge": 38}}, {"branches": 16, "range_cm-1": [182, 212], "kinetic_energy_percent": {"S": 61, "Ge": 39}}, {"branches": 64, "range_cm-1": [340, 435], "kinetic_energy_percent": {"S": 76, "Ge": 24}}], "zero_point_energy_meV_per_atom": 44.3, "vibrational_free_energy_meV_per_atom": {"50 K": 44, "100 K": 40, "200 K": 25, "298 K": -1, "600 K": -118, "1000 K": -332}, "vibrational_entropy_J_per_K_mol_atoms": {"50 K": 3.4, "100 K": 9.6, "200 K": 20.4, "298 K": 28.6, "600 K": 44.8, "1000 K": 57.3}, "isochoric_heat_capacity_J_per_K_mol_atoms": {"50 K": 6.1, "100 K": 12.0, "200 K": 19.0, "298 K": 21.8, "600 K": 24.1, "1000 K": 24.6}, "isochoric_specific_heat_at_298_K_J_per_g_K": 0.478, "mean_on_site_force_constant_N_per_m": {"Ge": 266, "S": 155}, "rms_displacement_along_one_axis_at_298_K_Å": {"Ge": 0.11, "S": 0.13}, "rms_displacement_along_one_axis_at_0_K_Å": {"Ge": 0.044, "S": 0.058}, "rms_displacement_by_axis_at_298_K_Å": {"Ge": {"c": 0.113, "perpendicular to c": 0.109}, "S": {"c": 0.135, "perpendicular to c": 0.127}}}, "measured": ["Measured on GeS2 (amorphous): Debye temperature 170 K (low-temperature limit).", "Measured on GeS2 (phase not stated): heat capacity 15.702 cal/(mol K) (298 K).", "Measured on GeS2 (phase not stated): heat capacity 15.702 cal/(mol K), or 21.899 J/(K·mol of atoms) (298 K).", "Measured on GeS2 (phase not stated): standard entropy 87.446 J/(mol K) (298.15 K).", "Measured on GeS2 (phase not stated): standard entropy 87 J/(mol K) (298 K)."], "structure": {"origin_choice": 2, "cell": {"a": 11.046, "c": 18.837}, "sites": [["Ge", "32g", 0.0943, 0.1247, 0.3109], ["S", "16d", 0, 0.25, 0.0137], ["S", "16e", 0.2125, 0, 0.25], ["S", "32g", 0.0307, 0.0136, 0.8759]], "relaxed_in": "r²SCAN+rVV10", "starting_structure": "a calculated one from the Materials Project"}, "ground_state": {"method": "r²SCAN+rVV10", "program": "dft", "energy_above_hull_meV_per_atom": 0, "magnetic_order": "none"}, "notes_on_the_results": {"notes": ["The optical frequencies at Γ are without the shift of the longitudinal modes, which takes none above the highest.", "The zone's boundary is listed only where a wave doubles the cell. The softest mode there has 53% of its kinetic energy on Ge and 47% on S. S moves furthest."]}, "run_times": {"this_property": ["r²SCAN+rVV10 single point, 49 runs: from 13 s (48 atoms, 16 k-points) to 67 s (96 atoms, 8 k-points) on 16 vCPUs, summing to 32 min.", "r²SCAN DFPT permittivity and Born charges with their ground state (48 atoms, 16 k-points, further k-points of its own for the field's response): 49 s on 16 vCPUs (AMD EPYC).", "phonopy, phonon spectrum and thermal properties from given force constants (48 atoms): 17 s on 4 vCPUs (Intel Xeon).", "phonopy, phonon density of states from given force constants (48 atoms): 3 s on 4 vCPUs (Intel Xeon).", "phonopy, phonon dispersion from given force constants (48 atoms): 3 s on 4 vCPUs (Intel Xeon).", "Together these used 8.9 vCPU-hours."]}}